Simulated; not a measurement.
{"formula": "GaP2O6F", "space_group": "C2/c", "property": "surface energy and band edges", "of": {"face": "(0 2 1)", "termination": "O, with PO at 0.20 Å, O at 0.39 Å and Ga at 0.54 Å beneath it as cut"}, "method": {"name": "r²SCAN on a slab", "program": "dft"}, "notes": ["The cut breaks 2.6 Ga–F (2.10 Å), 2.6 Ga–O (1.90 Å) and 2.6 P–O (1.57 Å) bonds per nm², for the two new faces together.", "The slab is bare and stoichiometric. A learned potential (PET-OMat) chose its cut and starting positions, from which r²SCAN relaxed it, with its middle held.", "The remaining notes are on the crystal's structure and ground state.", "The gap in r²SCAN is typically 20 to 30% too narrow, by our tests."], "caution": "Some of these results are doubtful; see the notes after them.", "values": {"surface_energy_J_per_m2": null, "ionisation_energy_eV": null, "electron_affinity_eV": null}, "structure": {"cell": {"a": 10.956, "b": 11.875, "c": 4.208, "beta": 111.11}, "sites": [["Ga", "4e", 0, 0.2237, 0.25], ["P", "8f", 0.2322, 0.4203, 0.5541], ["O", "8f", 0.1279, 0.1073, 0.369], ["O", "8f", 0.1324, 0.3369, 0.3649], ["O", "8f", 0.2045, 0.4575, 0.8809], ["F", "4e", 0, 0.774, 0.25]], "relaxed_in": "r²SCAN", "starting_structure": "a calculated one from the Alexandria database", "slab": {"atoms": 120, "thickness_A": 19.6, "surface_cell": {"a": 8.15, "b": 9.98, "gamma": 73.6}}}, "ground_state": {"method": "r²SCAN", "program": "dft", "energy_above_hull_meV_per_atom": 73, "magnetic_order": "none"}, "notes_on_the_results": {"notes": ["More than 3.5 Å below the face, neighbouring atoms move 0.6 Å against each other as the slab relaxes, so it may no longer be a piece of this crystal. So its figures are unreliable, and none is given as a value."], "on_the_method": {"known_error": "None applies, since it gives no value."}}, "run_times": {"this_property": ["The learned potential PET-OMat, first guess at the structure, which DFT may not use (20 atoms): 11 s on 4 vCPUs (AMD EPYC).", "The learned potential PET-OMat, screening and relaxations of candidate slabs, 3 runs (at most 128 atoms): from 1.8 min (1 face) to 18 min (15 faces) on 16 vCPUs (AMD EPYC), summing to 23 min.", "r²SCAN relaxation in a fixed cell, 8 runs (cell with vacuum): from 27 s (40 atoms, 8 k-points, 6 steps) to 3.0 min (160 atoms, 4 k-points, 12 steps) on 16 vCPUs, summing to 13 min.", "r²SCAN single point, 10 runs (cell with vacuum): from 8 s (40 atoms, 15 k-points) to 89 s (160 atoms, 4 k-points) on 16 vCPUs, summing to 7.4 min.", "r²SCAN single point, 4 runs: from 20 s (20 atoms, 48 k-points) to 37 s (40 atoms, 6 k-points, cell with vacuum) on 4 vCPUs (Intel Xeon), summing to 1.9 min.", "r²SCAN single point with band energies, 4 runs (cell with vacuum): from 45 s (60 atoms, 15 k-points, bands at 35 k-points) to 5.7 min (120 atoms, 9 k-points, bands at 17 k-points) on 16 vCPUs (Intel Xeon), summing to 13 min.", "r²SCAN single point with band energies, 2 runs (20 atoms, bands at 1 k-point): 19 s (24 k-points) and 19 s (30 k-points) on 4 vCPUs (Intel Xeon).", "HSE06 single point (20 atoms, 24 k-points): 15 s on 16 vCPUs (AMD EPYC).", "HSE06 single point, 3 runs (cell with vacuum): from 58 s (40 atoms, 6 k-points) to 4.2 min (100 atoms, 4 k-points) on 16 vCPUs (Intel Xeon), summing to 8.4 min.", "Together these used 18 vCPU-hours.", "These runs were for 4 cuts of its faces together."]}}